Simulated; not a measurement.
{"formula": "NdRh3Si2", "space_group": "P6/mmm", "property": "optical response and colour of a metal", "method": {"name": "r²SCAN", "program": "our DFT code", "known_error": "In our tests on 21 metals, its reflectance near 633 nm missed the measured one by 4 percentage points in the median, but by 19 to 28 in copper, TiN and AuAl₂, and in an earlier test by 38 in VN."}, "notes": ["The spectrum is that of independent particles, without local fields or spin–orbit coupling. The free electrons' damping isn't calculated, but taken as 0.1 eV. The transitions between bands are smeared by 0.1 eV, and their lifetimes, which would smooth peaks and dips, are left out.", "A reflectance is a flat surface's at normal incidence, and the colour is that of its mirror reflection in daylight. They and ε are means over polarisations. The film is free-standing and has that mean ε, and the sunlight is AM1.5G. The sphere is far smaller than the wavelength, and a value for a range is a mean over photon energy.", "The 4f electrons of Nd are held in the core, so every transition from or to them is missing.", "The lowest plasmon is taken as the first energy at which ε₁ rises through zero with an ε₂ under 2, or under 5 if that zero is sharp. The strongest peak of energy loss can lie far higher. Over 8 eV ε₁ often grazes zero, so the plasmon can be many eV wide, and another zero could have counted. Its energy hasn't been tested against measurement.", "The remaining notes are on the crystal's structure and ground state.", "A real form can lie above another if it is made at high pressure or temperature. DFT can also misrank two forms, as r²SCAN puts rutile above anatase, and hcp Co above bcc.", "Nd is calculated as trivalent, with its 4f electrons held in the core, so their moment and levels are left out. Its PAW file is pslibrary's, regenerated with an added f projector that was set by agreement with VASP."], "caution": "The crystal's structure or ground state is in some doubt; see the notes after the results.", "values": {"unscreened_plasma_energy_of_free_electrons_eV": 5.16, "least_unscreened_plasma_energy_over_polarisations_eV": 2.94, "polarisation_of_plasmon_and_onset": "along c", "lowest_plasmon_eV": 18.01, "interband_onset_eV": null, "reflectance_percent": {"450 nm": 41, "550 nm": 64, "633 nm": 62, "650 nm": 62}, "permittivity_at_633_nm": {"ε1": 1.1, "ε2": 17}, "interband_ε2": {"0.5 eV": 22, "0.75 eV": 24, "1 eV": 40, "1.25 eV": 32, "1.5 eV": 17, "2 eV": 18, "3 eV": 11, "5 eV": 6.5}, "colour_CIELAB": {"L*": 83, "a*": -5, "b*": 19, "C*": 19}, "sunlight_absorbed_by_an_opaque_piece_percent": 39, "daylight_through_a_10_nm_film_percent": 26, "width_of_hyperbolic_range_eV": 0.23, "absorption_of_a_small_sphere_in_water_um2_per_um3": {"400 to 700 nm": 20, "700 to 1350 nm": 3.9}, "mean_interband_ε2_from_800_to_2500_nm": 28}, "structure": {"cell": {"a": 5.569, "c": 3.64}, "sites": [["Nd", "1a", 0, 0, 0], ["Rh", "3g", 0.5, 0, 0.5], ["Si", "2c", "1/3", "2/3", 0]], "relaxed_in": "r²SCAN", "starting_structure": "a calculated one from the Materials Project"}, "ground_state": {"method": "r²SCAN", "program": "our DFT code", "energy_above_hull_meV_per_atom": 42, "magnetic_order_without_4f_moments": "none"}, "notes_on_the_results": {"notes": ["The free electrons' plasma energy is 5.16 eV (2.9 across c and 7.9 along c). The plasmon is given for light polarised along c, where the crystal conducts best. That polarisation's ε₁ first rises through zero at 2.83 eV, but with an ε₂ of 7.4 that is too damped to count as a plasmon. The lowest zero that is sharp, or has little loss, is the plasmon at 18.01 eV.", "Up to 8 eV, the mean ε₂ of the transitions between bands has local peaks of 39 at 1.0 eV, 20 at 2.1 eV and 8.9 at 7.0 eV. For light polarised along c, the ε₂ of the transitions between bands is already over 1 at 0.3 eV, the lowest energy that is looked at, so no onset is given. A clear window, in which it stays under 1 just above the plasmon, is looked for only where the plasmon lies under 5 eV.", "At 633 nm, by axis, ε is 9.6 + 23i across c and −16 + 6.0i along c. Depending on the polarisation, it reflects 51% across c and 85% along c, a contrast of 34 points.", "Between 0.5 and 5 eV, a small sphere of it in water absorbs with its most prominent peak at 2.58 eV, where its cross-section for each volume is 32 μm² per μm³ and ε is −2.9 + 6.1i for the polarisation that absorbs most. By 5 eV that cross-section has risen further, to 56. The sphere's plasmon needs ε₁ near −3.5 and a small ε₂.", "From 0.63 eV to 0.86 eV the crystal is hyperbolic: ε₁ is negative for one polarisation and positive for another, and in both larger in size than ε₂. The loss matters least at 0.73 eV, where ε is 26 + 19i across c and −102 + 51i along c. Its lower end is set by the positive ε₁, and just beyond it ε is 16 + 17i across c. Its upper end is set by the positive ε₁, and just beyond it ε is 32 + 33i across c.", "The remaining notes are on the crystal's structure and ground state.", "The crystal lies 42 meV per atom above another structure of this formula, one from the Materials Project in space group Imma."]}, "run_times": {"this_property": ["Our DFT code, r²SCAN single point with independent-particle optics (6 atoms, 768 k-points, 87 bands, k·p interpolation between the k-points): 51 s on 4 vCPUs (AMD EPYC)."]}}